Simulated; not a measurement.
{"formula": "SrRh12B6", "space_group": "R-3m", "property": "relaxed structure and formation energy", "method": {"name": "r²SCAN", "program": "dft", "known_error": "On alloys and other crystals with few anions or none in our tests, it missed measured formation enthalpies by 0.05 eV per atom and volumes by 1.5% on average. Its competing phases and elements may have used any of our builds. Put on one zero, their energies agreed within 0.13 meV per atom in nine of ten, but about one magnetic run in fifty ended in another state."}, "notes": ["A learned potential took the relaxation's first steps, and DFT finished it. No distortion of lower symmetry was looked for, except any that an order of spins or orbitals brings, so the crystal may be unstable against one.", "The hull is built from a list of measured and predicted phases of these elements, in the same method. Most of those were relaxed by a learned potential and then loosely by DFT, which in a few left the potential's cell as it was.", "In our tests the cohesive energies of 22 transition metals missed by 0.4 eV per atom on average, and a compound carries its elements' errors in proportion.", "The states at the Fermi level are averaged over about 0.1 eV.", "A label such as Rh1 counts that element's sites, in the structure's order.", "The formation energy is relative to fcc Sr (ferromagnetic in r²SCAN, unlike the real metal; the moments lower that metal by about 8 meV per Sr atom), fcc Rh and α-rhombohedral B.", "Our list of phases has no other structure of this formula, so none was compared."], "values": {"formation_energy_eV_per_atom": -0.389, "energy_above_hull_meV_per_atom": 15, "cohesive_energy_eV_per_atom": 5.87, "band_gap_eV": 0.0, "states_at_fermi_level_per_eV_per_atom": 0.77, "unenhanced_sommerfeld_coefficient_mJ_per_K2_per_mol_of_atoms": 1.82, "density_g_per_cm3": 9.58, "volume_Å3_per_atom": 12.65, "magnetic_order": "none", "dimensions_of_bonding": 3, "is_polar": false, "nearest_neighbours_Å": {"Rh–B": 2.21, "Sr–Rh": 3.33}, "neighbours": {"Sr": "18 Rh (6 at 3.33 and 12 at 3.50 Å) and 6 B at 3.34 Å [6 more B at 3.97 Å]", "Rh1": "4 B at 2.21 Å, 7 Rh (2 at 2.68, 3 at 2.72 and 2 at 2.75 Å) and 2 Sr at 3.50 Å", "Rh2": "3 B (2 at 2.23 and 1 at 2.29 Å), 9 Rh (4 at 2.68, 4 at 2.72 and 1 at 2.78 Å) and 1 Sr at 3.33 Å", "B": "7 Rh (4 at 2.21, 2 at 2.23 and 1 at 2.29 Å) and 1 Sr at 3.34 Å [BRh₇Sr square antiprism]"}, "lowest_mixture_of_other_formulas": [{"formula": "Rh2B", "space_group": "P2_1/m", "share_of_atoms": 0.474, "formation_energy_eV_per_atom": -0.316, "structure_is_from": "our own calculations"}, {"formula": "Sr2Rh9B6", "space_group": "P6/mmm", "share_of_atoms": 0.447, "formation_energy_eV_per_atom": -0.567, "structure_is_by_analogy": true}, {"formula": "Rh", "share_of_atoms": 0.079}], "energy_above_that_mixture_meV_per_atom": 15}, "structure": {"cell": {"a": 10.17, "c": 8.052}, "sites": [["Sr", "3a", 0, 0, 0], ["Rh", "18g", 0.3661, 0, 0.5], ["Rh", "18h", 0.0891, 0.9109, 0.3651], ["B", "18h", 0.1451, 0.8549, 0.6225]], "relaxed_in": "r²SCAN", "before_relaxation": {"source": "a calculated one from the Open Quantum Materials Database", "space_group": "R-3m", "cell": {"a": 10.257, "c": 8.103}, "sites": [["Sr", "3a", 0, 0, 0], ["Rh", "18g", 0.3666, 0, 0.5], ["Rh", "18h", 0.0893, 0.9107, 0.365], ["B", "18h", 0.1449, 0.8551, 0.6214]]}}, "notes_on_the_results": {"notes": ["The relaxed crystal is itself among the listed phases, one from OQMD.", "No lower state came from starting with parallel or opposed spins."]}, "run_times": {"relaxation_and_ground_state": ["The learned potential PET-MAD, first guess at the structure, which DFT may not use (19 atoms): 15 s on 4 vCPUs (AMD EPYC).", "r²SCAN single point, 12 runs: from 13 s (19 atoms, 160 k-points, light settings) to 1.7 min (19 atoms, 175 k-points, spin-polarised, light settings) on 4 vCPUs, summing to 10 min.", "r²SCAN relaxation (19 atoms, 176 k-points, 6 steps): 38 s on 4 vCPUs (Intel Xeon 6975P-C).", "r²SCAN single point with band energies (19 atoms, 6×6×6 k-mesh, bands at 116 k-points): 86 s on 4 vCPUs (Intel Xeon Platinum 8259CL).", "Together these used 49 vCPU-minutes."]}}